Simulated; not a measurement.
{"material": "amorphous Zr₀.₈Ti₀.₂O₁.₂₂N₀.₅₂ on GaN", "family": "amorphous insulators on GaN and silicon carbide", "design": {"channel": "GaN", "host": "Zr", "guest": "Ti", "share": 0.2, "nitrogen": 0.3}, "what": "one cell of amorphous Zr₀.₈Ti₀.₂O₁.₂₂N₀.₅₂", "formula": "Ti8Zr30N20O46", "method": "Quenched from the melt with the learned potential PET-MAD, which also gave the vibrations, and relaxed with its cell in r²SCAN (our DFT code). The gap with vibrations is from one snapshot, so its difference from the gap at rest is noisy. A gap is at Γ. It passes over one filled level for every 20 anions, and up to as many empty ones that are spread over fewer than ten atoms. The optical permittivity is from r²SCAN in VASP.", "check_against_measurements": {"summary": "Barriers for holes were compared with 18 photoemission values from three groups, mostly of simple oxides on GaN. A change of insulator within one group's values was 0.63 eV off, against 1.03 eV for predicting no change, but among the metal oxides alone it was hardly better than predicting no change. Barriers for electrons failed the same check (1.6 eV off, no better than no change), and oxynitrides, the interface's own dipole and the other properties are unchecked.", "properties": {"barrier for holes": {"bar": "missed, with an error in a change of 0.63 eV, where 0.5 was allowed and predicting no change gives 1.03", "least_change_taken_as_resolved": "0.65 eV"}}, "failed": {"barrier for electrons": "an error in a change of 1.63 eV, against a bar of 0.50 and 1.60 for predicting no change"}}, "known_limit": "Against 12 measured cases on GaN and SiC, ten of this method's conduction edges were within about 0.8 eV, as often high as low. MgO's was about 3 eV too low, and that of an oxide of Al and Ti 1.5 eV too high. So a change in the barrier for electrons between insulators was no better than predicting none.", "caveats": ["By our own rule, a cell is partly crystallised if its cations' strongest Bragg peak is over half a perfect crystal's. Glassy ones have 0.15 to 0.4 of it, and some lie between.", "The hybrid's gaps of these glasses can miss those of real films by about 2 eV either way. Silica's is 9.9 eV against a measured 8.9 (Afanas'ev and Stesmans, 2000), and MgO's barriers on GaN are 2.3 eV for holes and 0.1 for electrons, against a measured 1.2 and 2.8 (Supardan and colleagues, 2019)."], "quench_ps": 13.8, "partly_crystallised": false, "density_g_cm3": 5.362, "optical_permittivity_zz": 6.1, "gap_ev": {"r2scan": 2.907, "hse06": 3.739, "dielectric_dependent_pbe0": 3.81, "dielectric_dependent_pbe0_with_vibrations": 3.713}, "cations": {"Ti": {"anions_around": 5.5, "median_bond_angstrom": 1.982}, "Zr": {"anions_around": 6.7, "median_bond_angstrom": 2.162}}, "largest_force_left_ev_angstrom": 0.025, "structure_from_learned_potential": {"lattice_angstrom": [[10.861, 0.0, 0.0], [0.0, 10.861, 0.0], [0.0, 0.0, 10.861]], "sites_fractional": [["O", 0.719, 0.0715, 0.1566], ["Zr", 0.8337, 0.3592, 0.6318], ["Zr", 0.611, 0.1371, 0.5955], ["Zr", 0.9393, 0.7089, 0.9585], ["O", 0.1646, 0.8778, 0.7954], ["O", 0.0622, 0.1337, 0.7902], ["O", 0.339, 0.9844, 0.4946], ["Zr", 0.0483, 0.4721, 0.1563], ["Ti", 0.8221, 0.3096, 0.1977], ["Zr", 0.6029, 0.3918, 0.4249], ["O", 0.3863, 0.7814, 0.6532], ["N", 0.8126, 0.5912, 0.0306], ["Zr", 0.5577, 0.3062, 0.8802], ["Zr", 0.0959, 0.3491, 0.4259], ["O", 0.4981, 0.0357, 0.2212], ["O", 0.3415, 0.7488, 0.4226], ["O", 0.072, 0.6442, 0.0825], ["O", 0.5065, 0.6949, 0.831], ["Zr", 0.0398, 0.8399, 0.6602], ["O", 0.9461, 0.2405, 0.3142], ["Zr", 0.5546, 0.571, 0.6965], ["Ti", 0.7522, 0.6155, 0.2142], ["O", 0.7524, 0.821, 0.1781], ["O", 0.2521, 0.6012, 0.7687], ["N", 0.0667, 0.9996, 0.5461], ["Zr", 0.6427, 0.9353, 0.2922], ["O", 0.4564, 0.5106, 0.5504], ["Zr", 0.7988, 0.6361, 0.5049], ["O", 0.9019, 0.0909, 0.9653], ["Zr", 0.3428, 0.4053, 0.1704], ["N", 0.2568, 0.0568, 0.2574], ["O", 0.9619, 0.4138, 0.8069], ["Zr", 0.1843, 0.6456, 0.4083], ["N", 0.7477, 0.248, 0.5028], ["O", 0.5606, 0.04, 0.4411], ["N", 0.9909, 0.2461, 0.5726], ["N", 0.2071, 0.3654, 0.7676], ["Zr", 0.1068, 0.1597, 0.1943], ["O", 0.7931, 0.0406, 0.6204], ["O", 0.927, 0.9237, 0.7891], ["N", 0.5022, 0.1722, 0.7527], ["Zr", 0.0752, 0.9825, 0.9363], ["Zr", 0.8915, 0.1111, 0.4555], ["O", 0.3814, 0.9454, 0.8959], ["O", 0.6938, 0.4785, 0.5854], ["N", 0.3207, 0.6465, 0.9854], ["Ti", 0.2438, 0.7191, 0.1124], ["O", 0.6624, 0.2859, 0.2747], ["O", 0.5682, 0.9426, 0.6617], ["Ti", 0.1237, 0.1486, 0.6197], ["O", 0.2033, 0.8736, 0.0368], ["N", 0.1951, 0.425, 0.0194], ["Zr", 0.6254, 0.689, 0.9757], ["N", 0.7524, 0.2755, 0.7866], ["O", 0.3812, 0.8151, 0.1791], ["N", 0.1088, 0.7875, 0.3097], ["O", 0.0605, 0.5171, 0.3417], ["N", 0.1682, 0.1292, 0.0187], ["N", 0.5108, 0.1399, 0.9925], ["Zr", 0.8645, 0.1173, 0.7878], ["N", 0.9559, 0.3304, 0.0579], ["N", 0.5885, 0.6344, 0.1515], ["O", 0.768, 0.7813, 0.8801], ["O", 0.4363, 0.4023, 0.0032], ["O", 0.8064, 0.9606, 0.3743], ["Zr", 0.3458, 0.3643, 0.611], ["Zr", 0.4752, 0.6552, 0.3002], ["Zr", 0.9356, 0.8535, 0.2544], ["Zr", 0.0941, 0.5271, 0.6992], ["N", 0.2345, 0.2239, 0.505], ["O", 0.8625, 0.6974, 0.3399], ["Ti", 0.3075, 0.4814, 0.8977], ["Zr", 0.3995, 0.139, 0.382], ["O", 0.705, 0.0163, 0.8434], ["Ti", 0.452, 0.8623, 0.5309], ["O", 0.0061, 0.6708, 0.7908], ["Zr", 0.8161, 0.4153, 0.9375], ["O", 0.1188, 0.6964, 0.5754], ["N", 0.8441, 0.4641, 0.2353], ["O", 0.933, 0.5158, 0.5713], ["Ti", 0.5809, 0.1855, 0.143], ["O", 0.0187, 0.0207, 0.3024], ["O", 0.6932, 0.3089, 0.0421], ["Zr", 0.1814, 0.9424, 0.3877], ["N", 0.9511, 0.8763, 0.057], ["O", 0.5645, 0.8016, 0.3966], ["O", 0.4306, 0.2476, 0.2214], ["O", 0.8706, 0.7936, 0.585], ["O", 0.6611, 0.5796, 0.3756], ["O", 0.6571, 0.5029, 0.853], ["Zr", 0.3568, 0.9844, 0.0935], ["O", 0.4458, 0.4235, 0.7706], ["O", 0.6633, 0.7102, 0.6249], ["O", 0.2841, 0.5887, 0.2368], ["Zr", 0.7401, 0.8658, 0.706], ["Zr", 0.7682, 0.9508, 0.0173], ["Ti", 0.5222, 0.0339, 0.8529], ["N", 0.1774, 0.3273, 0.2506], ["N", 0.4847, 0.2648, 0.5055], ["O", 0.1998, 0.472, 0.533], ["Zr", 0.3228, 0.7712, 0.8337], ["O", 0.5901, 0.8767, 0.0062], ["O", 0.4628, 0.465, 0.3089], ["Zr", 0.102, 0.2921, 0.915]]}, "structure_after_r2scan": {"lattice_angstrom": [[10.812, 0.296, 0.202], [0.296, 11.003, -0.119], [0.202, -0.119, 10.78]], "sites_fractional": [["O", 0.7208, 0.0668, 0.1573], ["Zr", 0.8284, 0.3581, 0.6289], ["Zr", 0.6116, 0.1415, 0.5843], ["Zr", 0.937, 0.7093, 0.9663], ["O", 0.1673, 0.8807, 0.7844], ["O", 0.0602, 0.134, 0.7855], ["O", 0.3415, 0.9846, 0.4998], ["Zr", 0.0403, 0.4734, 0.1604], ["Ti", 0.8244, 0.3111, 0.2018], ["Zr", 0.6038, 0.3962, 0.4227], ["O", 0.4099, 0.7584, 0.6566], ["N", 0.8168, 0.5875, 0.0388], ["Zr", 0.56, 0.3128, 0.8776], ["Zr", 0.0924, 0.3526, 0.4322], ["O", 0.5023, 0.04, 0.2205], ["O", 0.3287, 0.757, 0.4291], ["O", 0.0615, 0.6486, 0.0973], ["O", 0.4998, 0.6976, 0.8513], ["Zr", 0.041, 0.8419, 0.654], ["O", 0.9478, 0.2338, 0.3106], ["Zr", 0.5376, 0.5879, 0.691], ["Ti", 0.7543, 0.6182, 0.2195], ["O", 0.7653, 0.8157, 0.1677], ["O", 0.2516, 0.6031, 0.7702], ["N", 0.0712, 0.9933, 0.5366], ["Zr", 0.6445, 0.9313, 0.2852], ["O", 0.4508, 0.5139, 0.5454], ["Zr", 0.8015, 0.6316, 0.5045], ["O", 0.8901, 0.0902, 0.959], ["Zr", 0.3411, 0.4059, 0.1741], ["N", 0.2674, 0.0492, 0.2536], ["O", 0.9598, 0.4168, 0.8075], ["Zr", 0.183, 0.64, 0.409], ["N", 0.7483, 0.25, 0.4993], ["O", 0.5642, 0.045, 0.4344], ["N", 0.9887, 0.2376, 0.5687], ["N", 0.2104, 0.3719, 0.7714], ["Zr", 0.117, 0.1554, 0.1981], ["O", 0.793, 0.0392, 0.6139], ["O", 0.9213, 0.9233, 0.7844], ["N", 0.4961, 0.1863, 0.7444], ["Zr", 0.0769, 0.9856, 0.9331], ["Zr", 0.8976, 0.1039, 0.4483], ["O", 0.3912, 0.9467, 0.8883], ["O", 0.6892, 0.4826, 0.5875], ["N", 0.3041, 0.6405, 0.9896], ["Ti", 0.2325, 0.7216, 0.1204], ["O", 0.663, 0.2827, 0.271], ["O", 0.5658, 0.9471, 0.6574], ["Ti", 0.1251, 0.1401, 0.6109], ["O", 0.2183, 0.8684, 0.0245], ["N", 0.1877, 0.4241, 0.0229], ["Zr", 0.6308, 0.6807, 0.9787], ["N", 0.7527, 0.2779, 0.7866], ["O", 0.3749, 0.8043, 0.1898], ["N", 0.1133, 0.7799, 0.3046], ["O", 0.0588, 0.5211, 0.346], ["N", 0.1533, 0.1324, 0.0141], ["N", 0.5218, 0.1471, 0.9855], ["Zr", 0.8628, 0.1159, 0.7812], ["N", 0.9496, 0.3354, 0.0591], ["N", 0.5914, 0.6433, 0.1577], ["O", 0.7631, 0.7852, 0.8883], ["O", 0.4304, 0.4031, 0.0023], ["O", 0.8082, 0.9596, 0.366], ["Zr", 0.3504, 0.3658, 0.6132], ["Zr", 0.4729, 0.654, 0.3065], ["Zr", 0.9416, 0.8521, 0.2499], ["Zr", 0.0931, 0.5282, 0.703], ["N", 0.2354, 0.2233, 0.5049], ["O", 0.8571, 0.7015, 0.3403], ["Ti", 0.3009, 0.4805, 0.898], ["Zr", 0.3984, 0.14, 0.3797], ["O", 0.6975, 0.0142, 0.8392], ["Ti", 0.4545, 0.8617, 0.5378], ["O", 0.0059, 0.6744, 0.798], ["Zr", 0.8126, 0.416, 0.9393], ["O", 0.1134, 0.6866, 0.5795], ["N", 0.8388, 0.4616, 0.256], ["O", 0.9363, 0.5038, 0.5686], ["Ti", 0.5846, 0.1872, 0.1415], ["O", 0.0274, 0.0134, 0.2965], ["O", 0.6906, 0.3118, 0.0419], ["Zr", 0.1999, 0.9286, 0.3778], ["N", 0.957, 0.8821, 0.0494], ["O", 0.5572, 0.8083, 0.3971], ["O", 0.4302, 0.2491, 0.2226], ["O", 0.8739, 0.7871, 0.5832], ["O", 0.6546, 0.5869, 0.3827], ["O", 0.6553, 0.5114, 0.8642], ["Zr", 0.392, 0.9561, 0.0891], ["O", 0.4509, 0.4342, 0.7683], ["O", 0.6675, 0.7103, 0.6338], ["O", 0.2882, 0.5875, 0.2408], ["Zr", 0.7401, 0.8668, 0.7045], ["Zr", 0.7678, 0.9538, 0.0114], ["Ti", 0.5162, 0.0486, 0.8409], ["N", 0.1749, 0.328, 0.253], ["N", 0.4857, 0.2698, 0.4971], ["O", 0.2007, 0.4672, 0.5332], ["Zr", 0.3163, 0.7689, 0.8456], ["O", 0.5753, 0.8824, 0.042], ["O", 0.4713, 0.4649, 0.3004], ["Zr", 0.1, 0.2945, 0.9159]]}, "run_times": ["r²SCAN and HSE06 on the channel's crystal in our DFT code (4 atoms): 11 s on 16 vCPUs (Intel Xeon).", "melt, quench and vibrations of the glass with PET-MAD, 6 runs (104 atoms): 1,680 to 4,623 s each on 4 vCPUs (AMD EPYC).", "r²SCAN relaxation of the glass in our DFT code, 6 runs (104 atoms): 252 to 1,016 s each on 16 vCPUs (Intel Xeon).", "levels of the glass in our DFT code, once with HSE06 and twice with dielectric-dependent PBE0, 6 runs (104 atoms): 358 to 567 s each on 16 vCPUs (Intel Xeon).", "melt and quench of the insulator on the channel with PET-MAD, 10 runs (285 atoms): 1,431 to 3,702 s each on 16 vCPUs (AMD EPYC).", "r²SCAN relaxation of the stack in our DFT code, 10 runs (375 atoms): 422 to 1,217 s each on 16 vCPUs (Intel Xeon)."]}